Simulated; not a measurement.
{"formula": "Na2Tm2B2TeO10", "space_group": "P2_1/c", "property": "relaxed structure and formation energy", "method": {"name": "r²SCAN", "program": "our DFT code", "known_error": "On compounds of trivalent lanthanides with 4f in the core in our tests, it missed measured volumes by 1.5% and five formation enthalpies by 0.1 eV per atom on average. Its competing phases and elements may have used any of our builds. Put on one zero, their energies agreed within 0.13 meV per atom in nine of ten, but about one magnetic run in fifty ended in another state."}, "notes": ["A learned potential took the relaxation's first steps, and DFT finished it. No distortion of lower symmetry was looked for, except any that an order of spins or orbitals brings, so the crystal may be unstable against one.", "The values with spin–orbit coupling rest on a further run, with no atom moved. All the others leave it out.", "The hull is built from a list of measured and predicted phases of these elements, in the same method. Most of those were relaxed by a learned potential and then loosely by DFT, which in a few left the potential's cell as it was.", "A label such as O1 counts that element's sites, in the structure's order.", "Our list of phases has no other structure of this formula, so none was compared.", "Tm is calculated as trivalent, with its 4f electrons held in the core, so their moment and levels are left out. Its PAW file is pslibrary's, regenerated with an added f projector that was set by agreement with VASP.", "Holding 4f in the core leaves false steps in formation energy from one lanthanide to the next. In our tests against measurement, and relative to La₂O₃, the sesquioxides in plain r²SCAN are bound too weakly by 0.4 eV for each Pr, 0.25 for Nd and 0.1 for Sm, and too strongly by up to 0.1 for Tb to Er and 0.2 for Tm. Gd's and Lu's, with 4f in the valence, are 0.15 and 0.2 too weak on that scale. The steps are smaller in alloys. The energy above the hull mostly cancels these steps. A frozen 4f shell overstates the lanthanides' contraction. In our r²SCAN tests against measured cells, insulators' volumes were typically 2% too large with Pr or Nd and 1 to 2% too small with Dy to Tm, against 0.5% too large with Y, La or Lu. Tm's empty 4f level may really lie below the conduction band, and narrow the gap.", "The gap in r²SCAN is usually too narrow, unless a real 4f level lies inside it.", "Its values with spin–orbit coupling are our DFT code's without it, plus the changes that VASP finds in r²SCAN, since our DFT code can't add it with our PAW files that hold 4f electrons in the core."], "values": {"formation_energy_eV_per_atom": -2.682, "energy_above_hull_meV_per_atom": 0, "band_gap_eV": 3.94, "gap_is_direct": false, "least_direct_gap_eV": 3.97, "density_g_per_cm3": 5.79, "volume_Å3_per_atom": 11.69, "magnetic_order_without_4f_moments": "none", "formation_energy_with_spin_orbit_eV_per_atom": -2.675, "band_gap_with_spin_orbit_eV": 3.94, "least_direct_gap_with_spin_orbit_eV": 3.98, "dimensions_of_bonding": 3, "is_polar": false, "nearest_neighbours_Å": {"B–O": 1.35, "Te–O": 1.9, "Tm–O": 2.16, "Na–O": 2.32}, "neighbours": {"Na": "8 O at 2.32 to 2.94 Å [2 more O at 3.41 to 3.42 Å]", "Tm": "7 O at 2.16 to 2.42 Å", "B": "3 O (1 at 1.35, 1 at 1.37 and 1 at 1.41 Å)", "Te": "6 O (2 at 1.90, 2 at 1.91 and 2 at 1.99 Å) [TeO₆ octahedron, angles 85 to 95°]", "O1": "1 Te at 1.91 Å, 2 Tm at 2.25 and 2.31 Å and 1 Na at 2.59 Å", "O2": "1 Te at 1.90 Å, 2 Tm at 2.27 and 2.42 Å and 2 Na at 2.77 and 2.94 Å", "O3": "1 B at 1.37 Å, 2 Tm at 2.25 and 2.29 Å and 1 Na at 2.40 Å", "O4": "1 B at 1.41 Å, 1 Te at 1.99 Å (B–O–Te 124°) and 2 Na at 2.49 and 2.55 Å", "O5": "1 B at 1.35 Å, 1 Tm at 2.16 Å and 2 Na at 2.32 and 2.84 Å"}, "shortest_distances_of_other_pairs_Å": {"Na–B": 2.91, "Na–Na": 3.14, "Na–Te": 3.25, "Na–Tm": 3.56, "Tm–Tm": 3.61}, "lowest_mixture_of_other_formulas": [{"formula": "TmBO3", "space_group": "C2/c", "share_of_atoms": 0.588, "formation_energy_eV_per_atom": -3.434, "structure_is_by_analogy": true}, {"formula": "Na2TeO4", "space_group": "P4_122", "share_of_atoms": 0.412, "formation_energy_eV_per_atom": -1.558, "structure_is_by_analogy": true}], "energy_above_that_mixture_meV_per_atom": -21}, "measured": ["Measured at 293 K: a = 6.280 Å, b = 9.859 Å, c = 6.692 Å and β = 104.09° (Feng et al., Inorganic Chemistry, 2015; COD 4342406). The relaxed volume is 1.1% smaller. In the measured cell, the relaxed fractional coordinates put every atom within 0.03 Å of its measured place.", "Measured: volume 11.82 Å³/atom (293 K, diffraction)."], "structure": {"cell": {"a": 6.253, "b": 9.816, "c": 6.658, "beta": 103.54}, "sites": [["Na", "4e", 0.4153, 0.1108, 0.83], ["Tm", "4e", 0.1264, 0.6664, 0.0225], ["B", "4e", 0.3373, 0.0999, 0.3725], ["Te", "2a", 0, 0, 0], ["O", "4e", 0.0041, 0.1516, 0.8211], ["O", "4e", 0.1621, 0.6168, 0.3623], ["O", "4e", 0.1959, 0.0611, 0.4904], ["O", "4e", 0.2915, 0.0629, 0.1614], ["O", "4e", 0.4778, 0.6715, 0.0521]], "relaxed_in": "r²SCAN", "before_relaxation": {"source": "a measured one from the Crystallography Open Database", "space_group": "P2_1/c", "cell": {"a": 6.28, "b": 9.859, "c": 6.692, "beta": 104.09}, "sites": [["Na", "4e", 0.4167, 0.1107, 0.8331], ["Tm", "4e", 0.1269, 0.6662, 0.0242], ["B", "4e", 0.3349, 0.1009, 0.3735], ["Te", "2a", 0, 0, 0], ["O", "4e", 0.0018, 0.1496, 0.8209], ["O", "4e", 0.1604, 0.6154, 0.3641], ["O", "4e", 0.197, 0.062, 0.492], ["O", "4e", 0.2897, 0.063, 0.1627], ["O", "4e", 0.4791, 0.6712, 0.0531]]}}, "notes_on_the_results": {"notes": ["Through its 8 O, Na shares faces with 1 Na and 1 Te, edges with 3 Tm, 1 B and 1 Te, and corners with 2 Na, 4 Tm and 3 B. Through its 7 O, Tm shares edges with 3 Na, 3 Tm and 1 Te, and corners with 4 Na, 3 B and 2 Te. Through its 3 O, B shares an edge with 1 Na, and corners with 3 Na, 3 Tm and 1 Te. Through its 6 O, Te shares faces with 2 Na, edges with 2 Na and 2 Tm, and corners with 4 Tm and 2 B.", "The formation energy is relative to bcc Na, hcp Tm (taken without spin, though weak 5d moments would lower that metal by about 25 meV per atom in r²SCAN with 4f frozen), α-rhombohedral B, trigonal Te and O₂ molecules.", "The relaxed crystal is itself among the listed phases, one from the Materials Project, and the Materials Project or the COD lists a sample in its space group.", "No moments survive from a start with parallel spins.", "The band gap is indirect, from the zone-boundary point k = (0, 0.5, 0.5) to Γ. The least direct gap lies at Γ. Here k is in the reciprocal axes of the conventional cell.", "In VASP's r²SCAN, the gap with spin–orbit coupling is 3.92 eV, against 3.92 eV without it."]}, "run_times": {"relaxation_and_ground_state": ["The learned potential PET-OMat, first guess at the structure, which DFT may not use (34 atoms): 8 s on 4 vCPUs (Intel Xeon).", "Our DFT code, r²SCAN single point, 2 runs (34 atoms): 11 s (24 k-points, spin-polarised) and 17 s (100 k-points) on 16 vCPUs (AMD EPYC).", "Our DFT code, r²SCAN relaxation (34 atoms, 24 k-points, 6 steps): 16 s on 16 vCPUs (AMD EPYC).", "Our DFT code, r²SCAN single point with band energies, 2 runs (34 atoms, 24 k-points): 9 s (bands at 20 k-points) and 17 s (bands at 87 k-points) on 16 vCPUs (AMD EPYC)."]}}